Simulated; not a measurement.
{"formula": "C11H10MoNO4Pt", "space_group": "P-1", "property": "Bader charges", "method": {"name": "r²SCAN+rVV10, with Bader's analysis of the density", "program": "our DFT code", "known_error": "In our tests on over 100 crystals, our DFT code's and VASP's mean charges of an element differed by 0.01 e in the median, and by about 0.3 e at most, in perchlorates, where our DFT code's match a calculation with all the electrons."}, "notes": ["Sites are numbered by element in the order of the structure's list, and are given only where an element's atoms differ by 0.05 e or more.", "A Bader charge is not an oxidation state: in a salt it's usually smaller, and in an alloy it also counts how the atoms share the space.", "Our own script averages the atoms' charges, and gives any maximum of the density on a bond between two like atoms of a non-metal or metalloid to those atoms.", "The values leave out spin–orbit coupling."], "caution": "The crystal's structure or ground state is in some doubt; see the notes after the results.", "values": {"mean_charges_e": {"N": -1.28, "H": 0.07, "Mo": 1.41, "Pt": -0.03, "C": 0.36, "O": -1.2}, "charges_of_unlike_sites_e": {"H1": 0.07, "H2": 0.09, "H3": 0.04, "H4": 0.13, "H5": 0.06, "H6": 0.03, "H7": 0.03, "H8": 0.05, "H9": 0.09, "H10": 0.12, "C1": 0.9, "C2": 0.5, "C3": -0.16, "C4": 0.34, "C5": -0.16, "C6": 0.78, "C7": 0.35, "C8": 1.0, "C9": -0.17, "C10": -0.17, "C11": 0.8}, "mean_basin_volumes_Å3": {"N": 10.8, "H": 6.2, "Mo": 12.9, "Pt": 24.1, "C": 9.6, "O": 18.5}}, "structure": {"cell": {"a": 7.988, "b": 8.534, "c": 9.824, "alpha": 76.58, "beta": 68.18, "gamma": 74.18}, "sites": [["N", "2i", 0.1169, 0.0601, 0.0961], ["H", "2i", 0.0672, 0.8224, 0.186], ["H", "2i", 0.0444, 0.6071, 1.0052], ["H", "2i", 0.153, 0.9061, 0.2904], ["H", "2i", 0.2178, 0.0454, 0.7123], ["H", "2i", 0.2257, 0.2591, 0.9539], ["H", "2i", 0.3007, 0.8393, 0.1197], ["H", "2i", 0.3132, 0.1778, 0.1038], ["H", "2i", 0.3817, 0.0691, 0.9505], ["H", "2i", 0.407, 0.5548, 0.923], ["H", "2i", 0.5177, 0.8288, 0.74], ["Mo", "2i", 0.2692, 0.6879, 0.6663], ["Pt", "2i", 0.373, 0.5248, 0.4306], ["C", "2i", 0.0413, 0.7777, 0.6111], ["C", "2i", 0.0595, 0.8583, 0.8718], ["C", "2i", 0.1267, 0.6915, 0.9279], ["C", "2i", 0.1606, 0.8984, 0.1786], ["C", "2i", 0.2187, 0.9236, 0.7751], ["C", "2i", 0.2226, 0.465, 0.6713], ["C", "2i", 0.2672, 0.1469, 0.023], ["C", "2i", 0.2804, 0.4915, 0.2952], ["C", "2i", 0.3212, 0.6647, 0.8858], ["C", "2i", 0.3789, 0.8082, 0.7911], ["C", "2i", 0.397, 0.7859, 0.4604], ["O", "2i", 0.0907, 0.1661, 0.4194], ["O", "2i", 0.1693, 0.3417, 0.7132], ["O", "2i", 0.2248, 0.4672, 0.2107], ["O", "2i", 0.4636, 0.8699, 0.3524]], "relaxed_in": "r²SCAN+rVV10", "starting_structure": "a measured one from the Crystallography Open Database"}, "ground_state": {"method": "r²SCAN+rVV10", "program": "our DFT code", "energy_above_hull_meV_per_atom": 295, "magnetic_order": "none"}, "notes_on_the_results": {"notes": ["The basins leave out 2% of the cell, where the density is under 0.001 electrons per bohr³.", "The remaining notes are on the crystal's structure and ground state.", "In our tests on crystals of molecules, so narrow a gap in r²SCAN+rVV10 was typically 25 to 40% narrower than HSE06's."]}, "run_times": {"this_property": ["Our DFT code, r²SCAN+rVV10 single point with Bader charges (56 atoms, 80 k-points): 93 s on 16 vCPUs (Intel Xeon)."]}}